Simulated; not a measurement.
{"formula": "CdSeO3", "space_group": "P2_1/c", "property": "band gap", "method": {"name": "HSE06, without phonons or spin–orbit coupling, but for the values that name the coupling", "program": "dft", "known_error": "In our tests on crystals other than halides to which it gave 4 to 6 eV, HSE06 missed 14 measured band gaps by 0.4 eV on average, nearly always too narrow, and 28 edges of absorption by as much, either way."}, "values": {"band_gap_eV": 5.14, "gap_type": "direct", "valence_top_at": "Γ", "conduction_bottom_at": "Γ", "least_direct_gap_eV": 5.14, "band_gap_with_spin_orbit_eV": 5.14}, "structure": {"cell": {"a": 5.741, "b": 12.961, "c": 8.667, "beta": 101.62}, "sites": [["Cd", "4e", 0.1186, 0.2453, 0.1512], ["Cd", "4e", 0.3162, 0.5768, 0.1102], ["Se", "4e", 0.0823, 0.5245, 0.7333], ["Se", "4e", 0.475, 0.6698, 0.515], ["O", "4e", 0.04, 0.5956, 0.2729], ["O", "4e", 0.0964, 0.0784, 0.6522], ["O", "4e", 0.2619, 0.7361, 0.9924], ["O", "4e", 0.2697, 0.2373, 0.9168], ["O", "4e", 0.3412, 0.5182, 0.867], ["O", "4e", 0.4668, 0.1529, 0.1683]], "relaxed_in": "r²SCAN", "starting_structure": "a measured one from the Crystallography Open Database"}, "ground_state": {"method": "r²SCAN", "program": "dft", "energy_above_hull_meV_per_atom": 0, "band_gap_eV": 4.17, "magnetic_order": "none"}, "notes_on_the_results": {"notes": ["Spin–orbit coupling doesn't change the gap in r²SCAN on this structure, and so is taken not to change HSE06's."]}, "run_times": {"this_property": ["HSE06 single point with band energies (40 atoms, 12 k-points, bands at 6 k-points): 49 s on 32 vCPUs (Intel Xeon).", "r²SCAN+SOC single point with band energies (40 atoms, 20 k-points, with a search for the band edges over many further k-points): 43 s on 16 vCPUs (AMD EPYC).", "Together these used 38 vCPU-minutes.", "Of these, the runs added for a study of the band edges with spin–orbit coupling (methods run: r²SCAN+SOC) used 11 vCPU-minutes.", "A calculation may also rest on runs that weren't added for it."]}}